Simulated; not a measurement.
{"step": "SiHCH2CHCH2* → CH2CHCH2* + SiH*", "face": "δ-Ni₂Si(100)", "about": "Part of a network of reactions for the thermal atomic layer deposition of Ni2Si on itself. The slab was cut from the crystal at rev-vdW-DF2's lattice (a = 5.016, b = 3.715, c = 7.040 Å), and is 6.9 Å thick, with its lowest 44% of atoms held and Ni outermost. In rev-vdW-DF2 it had the lowest surface energy, by only 1 to 3%, of 57 endings of 9 low-index faces that aren't polar, each in its smallest cell, at chemical potentials midway between those of the film's equilibria with its two neighbouring solids. In rev-vdW-DF2's tests of this slab with Cl, CO and an adatom, a finer k-mesh than the energies' moved an energy of adsorption by up to 0.007 eV (0.5%), a wider cell (where the site was the same) by 0.009 eV (0.7%), and more held layers by 0.07 eV (5.0%), where the percentages are of those energies' mean size. The film is taken to be this form of the crystal, though it may grow in another, or be amorphous.", "method": "Plane-wave PAW DFT in our DFT code. rev-vdW-DF2 made the structures and vibrations, from starts that learned potentials proposed, and r²SCAN+rVV10, optB88-vdW and RPBE are single points on those structures. optB88-vdW is close kin to rev-vdW-DF2, so their agreement shows little, and RPBE has no dispersion, so it binds large fragments too weakly. A star marks what is adsorbed. Each fragment is alone in its cell on a clean face, where a film that grows is crowded and rough. Energies are electronic, with no zero-point energy unless they say so. The slab is Ni48Si24, with its lowest 32 atoms held, in a cell of 1.05 nm² by 22.5 Å, with a dipole correction. Its k-mesh is 2×2 shifted for structures and 3×3 for energies, which are extrapolated from a Gaussian smearing of 0.2 eV. Each energy had a search for lower electronic states. rev-vdW-DF2's also tested for a magnet, and the other methods have spin only where it found one. Wavenumbers are with the slab held still, so by the reduced mass the stretch of a bond to one of its atoms is too low, by up to about half where that atom is much the lighter. Reactants and products are each at their lowest found, and apart, from runs that aren't among those timed here. Atoms count as bonded within 1.22 times the sum of their covalent radii plus 0.1 Å, and hollows of different stacking aren't told apart.", "search": "The learned potential PET-MAD began 18 scans and 40 guesses with the bonds half made, and refined the lowest, which it also tried at 24 other places. Another learned potential climbed from 32 copies of the lowest tops. DFT tried 3 of the lowest paths, and a lower one may exist. Moves between sites and conformers are taken to be faster than the step. One calculator jumped between all these structures, which is the likely cause of any warning on its trajectory's energy.", "known_errors": ["Against 15 barriers of small molecules on Ru, Rh, Ir and NiAl, derived from measurements (three are those of functionals that match molecular beams, one of them RPBE), the mean absolute error was 0.41 eV (46% of the mean size) in rev-vdW-DF2, 0.50 (55%) in r²SCAN+rVV10, 0.35 (39%) in optB88-vdW and 0.16 (18%) in RPBE. On average rev-vdW-DF2 put the 7 from the gas 0.56 eV (77%) too low, the 5 splittings on the surface 0.29 eV (31%) too low and the 3 recombinations 0.28 eV (22%) too high. In rev-vdW-DF2, 29 differences between them of over 0.2 eV (0.87 on average) were 58% off, and 86% had the right sign. So rev-vdW-DF2 missed our pass mark (0.2 eV and 25%, with differences under 50% off and 85% right in sign). RPBE met it. Trends between faces are barely tested. No measured case had a halogen, a precursor or a large ligand, or was on Mo or a silicide.", "A random 162 steps were searched again on PET-MAD alone, about three times as hard and from another seed. In rev-vdW-DF2 its top was over 0.1 eV lower (about 14% of a typical barrier) in 24, and that much higher in 11. Only 10 of the lower ones were converged saddles that lead to the products, and those were at most 0.5 eV lower.", "As a test of the program alone, VASP made r²SCAN+rVV10 single points on the same structures for 1099 steps of smaller fragments without spin. Its barriers differed from our DFT code's by a mean 0.004 eV (0.6% of their mean size), and by at most 0.03."], "outcome": "The top is a saddle that was converged on DFT's forces, with a negative curvature along its mode. DFT relaxations from its two sides gave the structures before and after it. Those could stop at 0.05 eV/Å, so either may be a shelf and no true minimum.", "top_above_the_reactants_eV": {"rev-vdW-DF2": 0.66, "r²SCAN+rVV10": 0.63, "optB88-vdW": 0.7, "RPBE": 0.72, "range": "0.09 eV, 13% of their mean size (0.07 eV without RPBE)"}, "reaction_energy_eV": {"rev-vdW-DF2": 0.06, "r²SCAN+rVV10": 0.0, "optB88-vdW": 0.07, "RPBE": -0.01, "range": "0.08 eV, of values near zero (0.07 eV without RPBE)", "signs": "too near zero to tell"}, "rates": {"about": "By transition-state theory, at kT/h over the highest in free energy of the top and the two sides, with no tunnelling, diffusion or count of equivalent paths. Where two fragments meet, a constant is per site, and is to be multiplied by both coverages. The adsorbate's atoms vibrate harmonically on a rigid slab, with imaginary modes and those under 50 cm⁻¹ raised to that, which understates the entropy of what is loosely bound.", "°C": [200, 300, 400], "forward": {"rev-vdW-DF2_zero_point_change_to_the_top_eV": -0.02, "rev-vdW-DF2_prefactor_over_the_top_at_300_°C_per_s": "6.6e+12", "log10_rate_constant_per_s": {"rev-vdW-DF2": [6.0, 7.2, 8.1], "r²SCAN+rVV10": [6.3, 7.5, 8.3], "optB88-vdW": [5.5, 6.8, 7.8], "RPBE": [5.3, 6.6, 7.6], "range": [1.0, 0.9, 0.7], "range_without_RPBE": [0.8, 0.7, 0.5]}}, "backward": {"rev-vdW-DF2_zero_point_change_to_the_top_eV": -0.01, "rev-vdW-DF2_prefactor_over_the_top_at_300_°C_per_s": "1.2e+12", "log10_rate_constant_per_s": {"rev-vdW-DF2": [5.8, 6.9, 7.7], "r²SCAN+rVV10": [5.4, 6.6, 7.4], "optB88-vdW": [5.5, 6.6, 7.4], "RPBE": [4.4, 5.7, 6.7], "range": [1.4, 1.2, 1.0], "range_without_RPBE": [0.4, 0.3, 0.3]}}}, "in_rev-vdW-DF2": {"apart": {"SiHCH2CHCH2*": "C to 1 Ni (×2); Si to 3 Ni and 3 Si; H to 1 Ni", "CH2CHCH2*": "C to 1 Ni (×3)", "SiH*": "Si to 4 Ni and 3 Si"}, "along_the_path": {"before": {"eV_against_the_top_on_the_structures_mesh": -0.53, "parting_C6–Si9_Å": 1.93, "bonded": "C to 1 Ni (×2); Si to 2 Ni and 1 Si"}, "top": {"eV_against_the_top_on_the_structures_mesh": 0.0, "parting_C6–Si9_Å": 2.12, "bonded": "C to 1 Ni (×3); Si to 3 Ni and 3 Si"}, "after": {"eV_against_the_top_on_the_structures_mesh": -0.43, "parting_C6–Si9_Å": 3.21, "bonded": "C to 1 Ni (×3); Si to 4 Ni and 3 Si"}}, "at_the_top": {"bonds_to_the_slab_Å": {"C1–Ni(s)": [2.05], "C4–Ni(s)": [2.07], "C6–Ni(s)": [2.24], "Si9–Ni(s)": [2.23, 2.24, 2.58], "Si9–Si(s)": [2.7, 2.82, 2.83]}, "own_bonds_Å": {"C1–C4": 1.4, "C4–C6": 1.49, "C6–Si9": 2.12, "Si9–H10": 1.5}, "bader_charge_e": 0.19, "bader_charges_e": {"C1": -0.12, "C4": -0.09, "C6": -0.47, "Si9": 1.31}, "work_function_eV": {"clean": 4.95, "with_it": 4.37}, "d_band_centre_of_the_bonded_atoms_when_clean_eV": -1.57, "largest_move_of_a_slab_atom_Å": 0.41, "wavenumbers_cm-1": "73i 94 136 178 262 292 318 342 404 477 518 525 706 772 857 887 923 987 1052 1150 1216 1339 1389 1475 2084 2877 2925 3003 3026 3115", "structure_Å": "C1 0.00 0.00 2.08; H2 -0.86 -0.59 2.39; H3 0.98 -0.45 2.27; C4 -0.13 1.38 1.91; H5 -1.12 1.83 2.05; C6 1.01 2.33 1.86; H7 1.00 3.03 2.72; H8 2.00 1.83 1.94; Si9 0.82 4.12 0.72; H10 1.62 4.99 1.64; Ni(s) -0.11 0.42 0.07; Ni(s) 1.68 2.31 -0.28; Ni(s) 1.09 4.24 -1.84; Si(s) -0.62 2.56 -0.95; Si(s) 3.30 3.92 -0.63; Si(s) 0.52 6.56 -0.65; Ni(s) -0.95 4.77 -0.48"}}, "run_times": ["a search for a fragment's poses with the learned potential PET-MAD (82 atoms): 886 s on 16 vCPUs (AMD EPYC).", "a search for a step's saddles with the learned potential PET-MAD (82 atoms): 1,414 s on 16 vCPUs (AMD EPYC).", "rev-vdW-DF2 search for a saddle and its ends in our DFT code, with the learned potential PET-MAD choosing the steps (82 atoms): 747 s on 16 vCPUs (AMD EPYC).", "rev-vdW-DF2 relaxation of a slab in our DFT code (72 atoms): 23 s on 16 vCPUs (AMD EPYC).", "rev-vdW-DF2 single point on a slab in our DFT code, with a search for lower electronic states, 3 runs (72 to 82 atoms): 21 to 202 s each on 16 vCPUs (AMD EPYC).", "r²SCAN+rVV10 single point on a slab in our DFT code, with a search for lower electronic states, 2 runs (72 to 82 atoms): 89 to 126 s each on 16 vCPUs (AMD EPYC).", "optB88-vdW single point on a slab in our DFT code, with a search for lower electronic states, 2 runs (72 to 82 atoms): 32 to 44 s each on 16 vCPUs (AMD EPYC).", "RPBE single point on a slab in our DFT code, with a search for lower electronic states, 2 runs (72 to 82 atoms): 26 to 53 s each on 16 vCPUs (AMD EPYC).", "searches for saddles and their ends with a learned potential, and not DFT (82 atoms): 22 s on one shared H100.", "rev-vdW-DF2 force constants of an adsorbate by finite differences in our DFT code, 2 runs (82 atoms): 356 to 502 s each on 16 vCPUs (AMD EPYC)."]}